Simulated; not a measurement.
{"formula": "La2PdSn4", "space_group": "Amm2", "property": "optical response and colour of a metal", "method": {"name": "r²SCAN", "program": "dft", "known_error": "In our tests on 21 metals, its reflectance near 633 nm missed the measured one by 4 percentage points in the median, but by 19 to 28 in copper, TiN and AuAl₂, and in an earlier test by 38 in VN."}, "notes": ["The spectrum is that of independent particles, without local fields or spin–orbit coupling. The free electrons' damping isn't calculated, but taken as 0.1 eV. The transitions between bands are smeared by 0.1 eV, and their lifetimes, which would smooth peaks and dips, are left out.", "A reflectance is a flat surface's at normal incidence, and the colour is that of its mirror reflection in daylight. They and ε are means over polarisations. The film is free-standing and has that mean ε, and the sunlight is AM1.5G. The sphere is far smaller than the wavelength, and a value for a range is a mean over photon energy. The dip is the lowest clear local minimum from 390 to 750 nm, and its place is only rough.", "r²SCAN misplaces the f levels of La, so the transitions from or to them are unreliable.", "The lowest plasmon is taken as the first energy at which ε₁ rises through zero with an ε₂ under 2, or under 5 if that zero is sharp. The strongest peak of energy loss can lie far higher. Over 8 eV ε₁ often grazes zero, so the plasmon can be many eV wide, and another zero could have counted. Its energy hasn't been tested against measurement."], "structure": {"cell": {"a": 4.543, "b": 4.562, "c": 18.534}, "sites": [["La", "2a", 0, 0, 0], ["La", "2b", 0.5, 0, 0.2133], ["Pd", "2a", 0, 0, 0.7908], ["Sn", "2a", 0, 0, 0.3678], ["Sn", "2a", 0, 0, 0.6498], ["Sn", "2b", 0.5, 0, 0.5529], ["Sn", "2b", 0.5, 0, 0.8668]], "relaxed_in": "r²SCAN", "starting_structure": "a calculated one, made by putting other elements into a structure from the Materials Project or the Crystallography Open Database and relaxing it with the learned potential PET-OMat"}, "values": {"unscreened_plasma_energy_of_free_electrons_eV": 3.61, "least_unscreened_plasma_energy_over_polarisations_eV": 2.52, "polarisation_of_plasmon_and_onset": "along a", "lowest_plasmon_eV": 12.59, "interband_onset_eV": null, "reflectance_percent": {"450 nm": 46, "550 nm": 50, "633 nm": 55, "650 nm": 55}, "permittivity_at_633_nm": {"ε1": -1.1, "ε2": 21}, "dip_in_reflectance": {"wavelength_nm": 460, "reflectance_percent": 45}, "interband_ε2": {"0.5 eV": 47, "0.75 eV": 25, "1 eV": 22, "1.25 eV": 20, "1.5 eV": 23, "2 eV": 20, "3 eV": 15, "5 eV": 9.3}, "plasmonic_quality_−ε1/ε2_at_633_nm": 0.05, "colour_CIELAB": {"L*": 76, "a*": 3, "b*": 5, "C*": 6}, "sunlight_absorbed_by_an_opaque_piece_percent": 47, "daylight_through_a_10_nm_film_percent": 27, "width_of_hyperbolic_range_eV": 0.0, "absorption_of_a_small_sphere_in_water_um2_per_um3": {"400 to 700 nm": 15, "700 to 1350 nm": 5.6}, "mean_interband_ε2_from_800_to_2500_nm": 25}, "ground_state": {"method": "r²SCAN", "program": "dft", "energy_above_hull_meV_per_atom": 7, "magnetic_order": "none"}, "notes_on_the_results": {"notes": ["The free electrons' plasma energy is 3.61 eV (4.2 along a, 3.9 along b and 2.5 along c). The plasmon is given for light polarised along a, where the crystal conducts best. That polarisation's ε₁ first rises through zero at 0.80 eV, but with an ε₂ of 25 that is too damped to count as a plasmon. The lowest zero that is sharp, or has little loss, is the plasmon at 12.59 eV.", "For light polarised along a, the ε₂ of the transitions between bands is already over 1 at 0.3 eV, the lowest energy that is looked at, so no onset is given. A clear window, in which it stays under 1 just above the plasmon, is looked for only where the plasmon lies under 5 eV.", "At 633 nm, by axis, ε is −4.1 + 25i along a, −3.9 + 21i along b and 4.7 + 17i along c. Depending on the polarisation, it reflects 60% along a, 58% along b and 47% along c, a contrast of 13 points.", "The absorption of a small sphere of it in water has no strong, clear peak between 0.5 and 5 eV, but rises to 57 μm² per μm³ by 5 eV. The sphere's plasmon needs ε₁ near −3.5 and a small ε₂.", "From 1.81 eV to 3.32 eV, ε₁ is negative for one polarisation and positive for another, and that is the widest of several such stretches. But to count as hyperbolic it has to be larger in size than ε₂ in both, and no such range is 0.05 eV wide. Within that stretch it comes nearest at 2.03 eV, where ε is −5.6 + 22i along a, −4.0 + 18i along b and 4.2 + 17i along c.", "The remaining notes are on the crystal's structure and ground state.", "The crystal lies 7 meV per atom above another structure of this formula, one built by analogy in space group Pnma."]}, "run_times": {"this_property": ["r²SCAN single point with independent-particle optics (7 atoms, 320 k-points, 82 empty bands, k·p interpolation between the k-points): 26 min on 4 vCPUs (AMD EPYC)."]}}